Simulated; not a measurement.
{"formula": "Ba8AgGe2", "space_group": "C2/m", "property": "plasma frequency and Fermi velocity", "method": {"name": "r²SCAN", "program": "The DFT code and BoltzTraP2 26.3.1", "known_error": "In our tests on 28 metals, its plasma frequencies missed the measured ones by 13% in the median and were mostly too high, most of all in the magnets Fe and FeSn, at 1.7 and 2.6 times the measured."}, "notes": ["BoltzTraP2 interpolated the bands from 352 irreducible k-points. The sums over the Fermi surface are at 300 K, without spin–orbit coupling. The plasma frequency is Drude's, unscreened. All electrons are taken to have one mean free path λ, which isn't calculated. Correlations that make electrons heavier are left out.", "These are the figures of the magnetic order that is given, and can change much with that order.", "The remaining notes are on the crystal's structure and ground state.", "r²SCAN can give a metal moments that are too large, or that the real one lacks, and can choose the wrong order."], "caution": "The crystal's structure or ground state is in some doubt; see the notes after the results.", "values": {"plasma_frequency_eV": 1.26, "rms_fermi_velocity_1e5_m_per_s": 2.4, "resistivity_times_mean_free_path_1e-16_ohm_m2": 79.9, "lowest_plasma_frequency_eV": 1.03, "highest_plasma_frequency_eV": 1.52, "resistivity_times_mean_free_path_along_best_axis_1e-16_ohm_m2": 60.4, "resistivity_times_mean_free_path_along_worst_axis_1e-16_ohm_m2": 113, "spin_polarisation_of_current_percent": 21}, "structure": {"cell": {"a": 23.054, "b": 5.445, "c": 7.95, "beta": 103.91}, "sites": [["Ba", "4i", 0.0926, 0, 0.4483], ["Ba", "4i", 0.1748, 0, 0.9797], ["Ba", "4i", 0.2858, 0, 0.6577], ["Ba", "4i", 0.4521, 0, 0.1873], ["Ag", "2a", 0, 0, 0], ["Ge", "4i", 0.3135, 0, 0.2695]], "relaxed_in": "r²SCAN", "starting_structure": "a calculated one from the Alexandria database"}, "ground_state": {"method": "r²SCAN", "program": "dft", "energy_above_hull_meV_per_atom": 51, "magnetic_order": "ferromagnetic", "kind_of_order_is_decided_in_this_method": false}, "notes_on_the_results": {"notes": ["The plasma frequency is 1.52 eV along b, 1.20 along c and 1.03 normal to the bc plane, with a root mean square of 1.26.", "The resistivity times λ is 60.4 × 10⁻¹⁶ Ω m² along b, 82.5 at 2° from c and 113 at 2° from the normal to the bc plane, with a harmonic mean of 79.9.", "The mean plasma frequency is 0.99 eV for the majority spin and 0.79 eV for the minority spin, which add in squares. In these sums the two spins have 0.20 and 0.26 states per eV and atom, with root-mean-square velocities of 2.84 and 2.00 × 10⁵ m/s. With one relaxation time, the current's spin polarisation is 21%, in favour of the majority spin.", "The remaining notes are on the crystal's structure and ground state.", "The magnetic order is undecided, since a rougher run with opposed spins, which are slight within the atomic spheres, ended near or below parallel spins and wasn't followed up."]}, "run_times": {"this_property": ["r²SCAN single point with band energies, 5 runs (11 atoms, 200 k-points, spin-polarised): from 49 s (bands at 137 k-points) to 1.7 min (bands at 320 k-points) on 16 vCPUs (AMD EPYC), summing to 6.6 min.", "BoltzTraP2, band interpolation and Boltzmann transport, 3 runs (11 atoms, 11 bands): from 3 s (50 irreducible k-points) to 3 s (352 irreducible k-points) on 4 vCPUs (AMD EPYC), summing to 9 s.", "Together these used 1.8 vCPU-hours."]}}